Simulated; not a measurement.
{"series": "Rh(acac)(cod)* + O* → Rh(CH3C(O)CHC(CH2)O)(cod)* + OH* (acac is acetylacetonate, C5H7O2) (cod is 1,5-cyclooctadiene, C8H12) on Rh(211)", "what_changes": "the layer that covers the face", "about": "These values are gathered from the members' own records, and the series may have further members that aren't given here. A pair of members is compared in the methods that have both. The methods disagree on it if two put it in opposite orders, each by more than any stated margin, and it's otherwise too close to tell if one is within that margin. Signs are counted likewise. A percentage is null where the mean size is within the margin. Agreement between methods doesn't show that they're right.", "quantities": [{"quantity": "the top above the reactants, in eV", "methods_and_checks": ["Plane-wave PAW DFT. rev-vdW-DF2 made the structures and vibrations, from starts that learned potentials proposed, and r²SCAN+rVV10, optB88-vdW and RPBE are single points on those structures. optB88-vdW is close kin to rev-vdW-DF2, so their agreement shows little. RPBE has no dispersion, so it binds large fragments too weakly, to the slab and to each other. A star marks what is adsorbed. Energies are electronic, with no zero-point energy unless they say so. PET-MAD ran with D3 dispersion. A covered cell keeps its whole layer, and no barrier to getting through that is counted. Against 15 barriers of small molecules on Ru, Rh, Ir and NiAl, derived from measurements (three are those of functionals that match molecular beams, one of them RPBE), the mean absolute error was 0.41 eV (46% of the mean size) in rev-vdW-DF2, 0.50 (55%) in r²SCAN+rVV10, 0.35 (39%) in optB88-vdW and 0.16 (18%) in RPBE. On average rev-vdW-DF2 put the 7 from the gas 0.56 eV (77%) too low, the 5 splittings on the surface 0.29 eV (31%) too low and the 3 recombinations 0.28 eV (22%) too high. In rev-vdW-DF2, 29 differences between them of over 0.2 eV (0.87 on average) were 58% off, and 86% had the right sign. So rev-vdW-DF2 missed our pass mark (0.2 eV and 25%, with differences under 50% off and 85% right in sign). RPBE met it. Trends between faces are barely tested. No measured case had a halogen, a precursor or a large ligand, or was on Mo or a silicide. That check is of clean faces. Among spectators only two values were checked, water's binding among O on Ru and CO's barrier to burning among O on Rh (with 0.44 of a layer, against the measured 0.5), and the mean absolute error was 0.18 eV (20% of the mean size) in rev-vdW-DF2, 0.33 (37%) in r²SCAN+rVV10, 0.18 (21%) in optB88-vdW and 0.27 (30%) in RPBE. These are too few for a pass."], "members": [{"member": "none", "rev-vdW-DF2": 1.1, "r²SCAN+rVV10": 1.12, "optB88-vdW": 1.11, "RPBE": 1.27}, {"member": "O*, 14 in the cell, or 7.9 a nm²", "note": "Its own record lists doubts. ", "rev-vdW-DF2": 1.82, "r²SCAN+rVV10": 1.68, "optB88-vdW": 2.01, "RPBE": 2.46}], "agreement": {"margin": 0.05, "all methods but RPBE": {"on_each_member's_sign": {"agree": 2, "disagree": 0}, "on_each_pair's_order": {"agree": 1, "disagree": 0}}, "all methods": {"on_each_member's_sign": {"agree": 2, "disagree": 0}, "on_each_pair's_order": {"agree": 1, "disagree": 0}}, "r²SCAN+rVV10 against rev-vdW-DF2": {"on_each_member's_sign": {"agree": 2, "disagree": 0}, "on_each_pair's_order": {"agree": 1, "disagree": 0}, "mean_difference": -0.06, "mean_absolute_difference_as_percent_of_the_mean_size": 5.5, "mean_absolute_difference_in_changes_between_members_as_percent_of_their_mean_size": 22.2}, "optB88-vdW against rev-vdW-DF2": {"on_each_member's_sign": {"agree": 2, "disagree": 0}, "on_each_pair's_order": {"agree": 1, "disagree": 0}, "mean_difference": 0.1, "mean_absolute_difference_as_percent_of_the_mean_size": 6.8, "mean_absolute_difference_in_changes_between_members_as_percent_of_their_mean_size": 25.0}, "RPBE against rev-vdW-DF2": {"on_each_member's_sign": {"agree": 2, "disagree": 0}, "on_each_pair's_order": {"agree": 1, "disagree": 0}, "mean_difference": 0.405, "mean_absolute_difference_as_percent_of_the_mean_size": 27.7, "mean_absolute_difference_in_changes_between_members_as_percent_of_their_mean_size": 65.3}}}]}